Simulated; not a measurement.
{"property": "adsorption energy", "adsorbate": "AlMe3", "adsorbate_name": "trimethylaluminium", "adsorbate_formula": "C3H9Al", "surface": "a free monolayer of WS₂", "series": ["Adsorption of the methylaluminium chlorides on a free monolayer of WS₂, changing the number of Cl", "Adsorption of compounds of Al on a free monolayer of WS₂, changing the ligands", "Adsorption of the compounds MMe3 on a free monolayer of WS₂, changing the central atom M", "Adsorption of AlMe3 on layered materials, changing the material"], "definition": "The energy of the slab with one adsorbate, less those of the relaxed clean slab and the free adsorbate, so that a negative one means binding. It has no zero-point, thermal or spin–orbit term.", "method": "Plane-wave PAW DFT, with a dipole correction and Gaussian smearing of 0.01 eV, extrapolated to none. r²SCAN+rVV10 relaxed the slabs at a cutoff of 570 eV with a shifted 2×2 mesh. rev-vdW-DF2, RPBE-D3, HSE06-D3 and ωB97M-V are self-consistent single points on those structures, at 510 eV (570 for ωB97M-V). D3 is the dftd3 library's, with zero damping for RPBE and Becke–Johnson damping for HSE06. The free adsorbate is in a box, at Γ, relaxed from a conformer that the learned potential OrbMol chose. The DFT code's cutoffs are the middle of a smooth edge, and its single points have its search for lower electronic states. The slab's runs have no spin, and that with the adsorbate was tested for a magnetic state.", "slab": "The sheet has the bulk crystal's lattice, and one atom is held so that it can't drift. Its cell has 32 S and 16 W, and one adsorbate on one side, which is 0.72 per nm².", "search": "The learned potential PET-MAD with D3 and another learned potential proposed poses from 240 starts and 48 further moves. DFT took a few steps in 10 trials, and went on to relax 3. The search was for the whole molecule, and didn't look for its reactions, whose products may lie much lower. Starts were put in contact, so a barrier may lie between the gas and a structure here.", "known_errors": "Against 9 measured energies of hydrocarbons, N₂ and CO on graphite or graphene, r²SCAN+rVV10 passed our check. It missed them by 0.01 eV on average (3% of their mean), and changes between like cases by 0.02 eV (7%). The other methods' errors in the energies were 6% in rev-vdW-DF2 and 6% in RPBE-D3. None of those adsorbates had Al, so this case counts as unchecked. In 76 adsorptions of molecules on silicon and, less often, its oxide and nitride, mostly weak ones, the mean differences from our values corrected to CCSD(T) were 8% (0.05 eV) for r²SCAN+rVV10, 10% for rev-vdW-DF2, 12% for ωB97M-V, 15% for RPBE-D3 and 17% for HSE06-D3. In 70 random cases, two searches that were at least as thorough as this one differed by over 0.05 eV in five (by up to 1.2 eV, or about 50%), and in a sixth only one of them found a minimum with the molecule whole. So a lower structure is missed in a few per cent or more. In 25 cases, 1.3 to 2 times the area moved the energy by 0.02 eV on average (1%), and 0.19 at most. In 27 cases on nine crystalline faces, a slab half as thick again moved it by 0.01 eV on average (1%) and 0.08 at most, but on rutile TiO₂(110) the thickness moved it by up to 0.3 eV (12%).", "notes": ["The energies count from a single molecule, but its vapour can be largely dimers or larger clusters, from which it would bind less strongly."], "adsorption_energy_eV": {"r²SCAN+rVV10": -0.53, "rev-vdW-DF2": -0.5, "RPBE-D3": -0.6, "HSE06-D3": -0.8, "ωB97M-V": -0.61}, "agreement": "The 5 functionals agree on the sign. They span 0.30 eV, or 57% of r²SCAN+rVV10's value.", "the_same_from_half_of_Al2Me6_eV": {"r²SCAN+rVV10": 0.03, "rev-vdW-DF2": -0.06, "RPBE-D3": -0.19, "HSE06-D3": -0.28, "ωB97M-V": -0.13}, "log10_of_the_desorption_rate_per_s": {"about": "Only an estimate, which takes the binding energy for the barrier. Its prefactor of 1e16 per second is assumed, and could be off by two or three powers of ten. Each 0.1 eV of error in the energy is about another, and r²SCAN+rVV10 mostly binds too strongly, so the true rate is probably higher, and may lie outside the range. A reaction may come first.", "150 °C": {"r²SCAN+rVV10": 10, "range_over_the_functionals": [6, 10]}, "300 °C": {"r²SCAN+rVV10": 11, "range_over_the_functionals": [9, 12]}}, "in_r²SCAN+rVV10": {"geometry": {"about": "A bond here is a distance within 0.4 Å of the sum of two covalent radii, or 0.3 Å with H, and a partial one within about 0.7 Å.", "binding": "Its Al is near enough to the surface's S for a long or partial bond.", "bonds_to_the_surface": {"adsorbate Al (which had bonds to 3 C) to surface S (which had bonds to 3 W)": {"ang": [2.86], "bond_index_ICOBI": [0.25]}}, "height_of_its_lowest_Al_over_the_outermost_S_ang": 2.88, "angles_free_and_adsorbed_deg": {"at its bonded Al": [[120.0, 120.0, 120.0], [118.0, 118.0, 118.1]]}, "largest_move_in_the_slab_but_for_H_ang": {"S": 0.03}, "shortest_distance_to_its_periodic_images_ang": 8.18}, "parts_of_the_energy_eV": {"straining_the_slab": 0.0, "straining_the_adsorbate": 0.09, "joining_the_two_in_those_shapes": -0.62}, "rVV10's_term_within_the_whole_eV": -0.34, "bader_charges_e": {"net_on_the_adsorbate's_atoms": 0.01, "at_its_closest_bonds_before_and_after": {"adsorbate Al (which had bonds to 3 C)": [2.35, 2.35], "surface S (which had bonds to 3 W)": [-0.73, -0.83]}}, "dipole_of_the_free_adsorbate_debye": 0.0, "shift_of_the_vacuum_level_on_adsorption_eV": 0.22, "structure": {"about": "In Å, from the slab's nearest atom, with z along the outward normal.", "cell_ang": [[12.682, 0.0, 0.0], [-6.341, 10.983, 0.0], [0.0, 0.0, 24.0]], "adsorbate": ["Al 0.00 0.00 2.86", "C 1.22 1.51 3.14", "H 2.18 1.42 2.64", "H 1.43 1.53 4.22", "H 0.80 2.49 2.89", "C -1.92 0.30 3.14", "H -2.32 1.18 2.63", "H -2.05 0.48 4.21", "H -2.55 -0.56 2.88", "C 0.70 -1.81 3.14", "H 0.13 -2.60 2.64", "H 1.75 -1.94 2.89", "H 0.61 -2.01 4.22"], "nearest_atoms_of_the_slab": ["S 0.00 0.00 0.00", "S -3.18 0.00 -0.02", "S 1.59 2.76 -0.02", "S 1.59 -2.75 -0.02", "S -1.59 2.75 -0.01", "S 3.17 0.00 -0.01", "S -1.59 -2.75 -0.01", "S -4.76 2.74 -0.01", "S 0.00 -5.49 -0.02", "S 4.75 2.75 -0.02"]}}, "orbital_levels_from_the_vacuum_eV": {"about": "A thin slab's edges differ from a thick crystal's, and may be those of either face. An empty level within 1.2 eV of the vacuum is left out.", "r²SCAN+rVV10": {"clean_slab_over_the_whole_zone": {"highest_filled": -5.95, "lowest_empty": -3.98}, "free_adsorbate": {"highest_filled": -6.51}, "clean_slab_on_the_mesh": {"highest_filled": -6.01, "lowest_empty": -3.9}, "with_the_adsorbate_on_the_mesh": {"highest_filled": -6.21, "lowest_empty": -4.12, "shares_of_those_on_the_adsorbate": [0.02, 0.0]}}, "HSE06": {"clean_slab_over_the_whole_zone": {"highest_filled": -6.12, "lowest_empty": -3.79}, "free_adsorbate": {"highest_filled": -7.15}, "clean_slab_on_the_mesh": {"highest_filled": -6.19, "lowest_empty": -3.69}, "with_the_adsorbate_on_the_mesh": {"highest_filled": -6.43, "lowest_empty": -3.94, "shares_of_those_on_the_adsorbate": [0.0, 0.0]}}}, "runs_below": "They are those on the slab with its adsorbate, and any that ran out of memory. The references' had like inputs, and are left out with their warnings. The first steps were stopped after six on purpose, which the DFT code can call a failure.", "run_times": ["relaxations with a learned potential, and not DFT (61 atoms): 29 s on one shared H100.", "search for poses with the learned potential PET-MAD-S 1.6.0 and D3 (61 atoms): 452 s on 16 vCPUs (Intel Xeon).", "r²SCAN+rVV10 first steps from several poses in the DFT code, 3 runs (61 atoms): 301 to 621 s each on 8 vCPUs (AMD EPYC).", "r²SCAN+rVV10 relaxation, 2 runs (61 atoms): 113 to 120 s each on 8 vCPUs (Intel Xeon).", "r²SCAN+rVV10 single point, 2 runs (61 atoms): 319 to 491 s each on 8 vCPUs (AMD EPYC, Intel Xeon).", "rev-vdW-DF2 and RPBE single points (61 atoms): 72 s on 8 vCPUs (AMD EPYC).", "HSE06 single point (61 atoms): 17 s on one H200.", "ωB97M-V single point (61 atoms): 43 s on one H200.", "run in the DFT code that needed more memory: 50 s on 8 vCPUs (AMD EPYC)."]}